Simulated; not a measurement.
{"formula": "Cu2Cd3Br8", "space_group": "C2/m", "property": "electric field gradients and quadrupole couplings", "method": {"name": "r²SCAN+rVV10", "program": "dft", "known_error": "In our tests on 74 crystals, 83 quadrupole couplings of various elements lay typically 10% from the measured ones, and within 25% four times in five, though small ones can be far off."}, "notes": ["The gradients are for atoms at rest. Vzz is the tensor's principal value of largest size. A coupling is the size of eQVzz/h, for the isotope's tabulated quadrupole moment Q (Stone, IAEA, INDC(NDS)-0833, 2021). A site's number counts its element's sites in the structure's order.", "The remaining notes are on the crystal's structure and ground state.", "r²SCAN binds monovalent Cu in halides too weakly against divalent Cu and the metal, by 0.3 to 0.5 eV for each Cu atom in our tests against measurement. So it makes the real CuCl, CuBr and CuI unstable, and halides with less Cu too stable.", "r²SCAN+rVV10 puts Cu's and Ag's filled d levels too high, so such a compound's gap is typically 1 to 2 eV too narrow, and can close."], "caution": "Some of these results are doubtful; see the notes after them.", "structure": {"cell": {"a": 13.456, "b": 7.965, "c": 6.894, "beta": 110.08}, "sites": [["Cu", "4i", 0.3963, 0, 0.9308], ["Cd", "2a", 0, 0, 0], ["Cd", "4h", 0, 0.2525, 0.5], ["Br", "4i", 0.1248, 0, 0.75], ["Br", "4i", 0.3728, 0, 0.2568], ["Br", "8j", 0.1258, 0.2439, 0.2551]], "relaxed_in": "r²SCAN+rVV10", "starting_structure": "a calculated one from the Alexandria database"}, "values": {"sites": {"Cu": {"Vzz_1e21_V_per_m2": 9.05, "asymmetry": 0.0, "Vzz_axis": "towards a neighbouring Cu", "isotope": "63Cu", "quadrupole_coupling_size_MHz": 48.1, "highest_NQR_line_MHz": 24.1}, "Cd1": {"Vzz_1e21_V_per_m2": 0.81, "asymmetry": 0.12}, "Cd2": {"Vzz_1e21_V_per_m2": -0.56, "asymmetry": 0.68}, "Br1": {"Vzz_1e21_V_per_m2": -1.75, "asymmetry": 0.01, "isotope": "79Br", "quadrupole_coupling_size_MHz": 13.0, "highest_NQR_line_MHz": 6.52}, "Br2": {"Vzz_1e21_V_per_m2": -11.1, "asymmetry": 0.85, "isotope": "79Br", "quadrupole_coupling_size_MHz": 82.6, "highest_NQR_line_MHz": 46.0}, "Br3": {"Vzz_1e21_V_per_m2": -11.5, "asymmetry": 0.79, "isotope": "79Br", "quadrupole_coupling_size_MHz": 85.9, "highest_NQR_line_MHz": 47.2}}}, "ground_state": {"method": "r²SCAN+rVV10", "program": "dft", "energy_above_hull_meV_per_atom": 18, "magnetic_order": "none"}, "notes_on_the_results": {"notes": ["By Löwdin's projections, Cu's d orbitals hold 9.87 electrons, and dxy + dx²−y² − (dxz + dyz)/2 − dz² is +0.02, with z along the axis of Vzz. These counts move charge from anions to cations, so they compare only between sites with like neighbours, and to about 0.03 electron. A positive imbalance makes Vzz more positive, but uneven p orbitals, which aren't counted, often outweigh it.", "Where the asymmetry is near 1, Vzz's sign and axis say little."]}, "run_times": {"this_property": ["r²SCAN+rVV10 single point with electric field gradients (13 atoms, 126 k-points): 10 s on 16 vCPUs (AMD EPYC).", "r²SCAN+rVV10 single point (13 atoms, 126 k-points): 13 s on 16 vCPUs (AMD EPYC).", "Together these used 6.1 vCPU-minutes."]}}